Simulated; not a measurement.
{"formula": "Sr2NiPuO6", "space_group": "P2_1/c", "property": "magnetic ground state among collinear orders", "method": {"name": "r²SCAN+U (U = 2.4 eV on Ni and 1 eV on Pu)", "program": "dft", "known_error": "On oxides and halides with a U in our tests, it told rightly whether a magnet has a net moment or is an antiferromagnet in 158 of 184, missed measured ordered moments by 0.3 μB on average, and gave an order to 10 of 11 that really have none."}, "notes": ["The moments are spins alone, and a site's is that within a sphere whose radius is about 0.4 of its atom's shortest bond.", "A label such as O1 counts that element's sites, in the structure's order.", "The values with spin–orbit coupling rest on a further run, with no atom moved and the spins started along c. All the others leave it out. A small change in an actinide's spin doesn't show that the coupling matters little.", "The moments on plutonium are the spins alone, without the orbital moment, which opposes the spin and is usually as large or larger. The real moments on plutonium, and their order, may be quite different, or they may vanish.", "In our tests on oxides, the gap in r²SCAN with a U missed measured ones by 0.5 eV on average, and was about as often too wide as too narrow."], "caution": "Some of these results are doubtful; see the notes after them.", "structure": {"cell": {"a": 5.752, "b": 5.721, "c": 9.951, "beta": 125.53}, "sites": [["Sr", "4e", 0.2446, 0.0268, 0.7486], ["Ni", "2a", 0, 0, 0], ["Pu", "2d", 0.5, 0, 0.5], ["O", "4e", 0.1848, 0.2181, 0.4677], ["O", "4e", 0.2466, 0.7182, 0.4664], ["O", "4e", 0.3145, 0.0116, 0.2497]], "relaxed_in": "r²SCAN+U (U = 2.4 eV on Ni and 1 eV on Pu)", "starting_structure": "a calculated one from the Alexandria database"}, "values": {"magnetic_order": "ferromagnetic", "kind_of_order_is_decided_in_this_method": true, "net_moment_μB_per_formula_unit": 4.0, "magnetisation_T": 0.35, "site_moments_μB": {"Ni": 1.61, "Pu": 2.32, "O1": -0.07, "O2": -0.07, "O3": -0.06}, "with_spin_orbit": {"sizes_of_spin_moments_μB": {"Ni": 1.61, "Pu": 2.15}, "net_spin_moment_μB_per_formula_unit": 3.9}, "without_it_on_the_same_k_points": {"sizes_of_spin_moments_μB": {"Ni": 1.61, "Pu": 2.32}, "net_spin_moment_μB_per_formula_unit": 4.0}, "list_of_orders": [{"order": "parallel spins", "energy_meV_per_magnetic_atom": 0}, {"order": "spins opposed in 1/6 of the Ni–Pu pairs at 4.05 Å, 1/3 of the Ni–Ni pairs at 5.72 Å and 1/3 at 5.74 Å", "energy_meV_per_magnetic_atom": 26}, {"order": "spins opposed in 1/3 of the Ni–Pu pairs at 4.05 Å, 2/3 of the Ni–Ni pairs at 5.72 Å and 1/3 at 5.74 Å", "energy_meV_per_magnetic_atom": 44}, {"order": "Ni opposed to Pu (spins opposed in all of the Ni–Pu pairs at 4.05 Å, none of the Ni–Ni pairs at 5.72 Å and none at 5.74 Å)", "energy_meV_per_magnetic_atom": 140}]}, "ground_state": {"method": "r²SCAN+U", "program": "dft", "energy_above_hull_meV_per_atom": 11}, "notes_on_the_results": {"notes": ["By their coarse meshes of k-points, the list's energies can be several meV off.", "The pairs that O bridges at over 140° are Ni–O–Pu at 4.05 Å (159°).", "This is the lowest state found from 18 collinear starts. The list's distances and energies, per Ni or Pu atom, are from rougher runs with fewer k-points, on the structure relaxed from parallel spins. With the two compared states relaxed and with the full k-points, the best other state of short period (spins opposed in 1/3 of the Ni–Pu pairs at 4.05 Å, 2/3 of Ni–Ni at 5.72 Å and 2/3 at 5.74 Å) lies 32 meV per Ni or Pu atom higher. An order that turns over less often, as with two layers up and two down, or unevenly, as with one spin in four, lies closer to parallel spins, at +24 meV per Ni or Pu atom with the full k-points, but isn't counted as the best other state. The list leaves out further states, from +44 up.", "The electrons with a U may settle in several states, and this is the lowest that a search found in this cell."]}}